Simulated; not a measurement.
{"material": "amorphous SiO₂/largely crystalline HfO₂ with an oxide layer of 75% Mg and 25% Ca", "family": "dipole layers between amorphous silica and largely crystalline hafnia", "design": {"dopant": "Mg", "codopant": "Ca", "share": 25}, "added_cations_1e14_per_cm2": {"Ca": 1.81, "Mg": 5.44}, "method": "Learned potentials made this structure. NEP89 quenched the two films, and PET-MAD relaxed them, and then, with every mass set to 25 u, melted the middle of the stack at 5000 K, held it at 3200 K for 4.5 ps, cooled it to 1400 K in 9 ps and then to 100 K, and relaxed it. r²SCAN at 500 eV (PAW, Γ point, dipole correction) then relaxed it for up to 12 steps, towards 0.12 eV/Å. Atoms tagged 0 stayed where the potentials put them, and those tagged 2 moved as one body. The undoped stacks' and crystalline oxides' values were calculated beforehand in the DFT code, with the same PAW files. A threshold shift is the vacuum step of a blank, which is the same stack with a layer of HfO₂, less this stack's.", "check_against_measurements": "This method missed its check: for six elements, differences between mean shifts were 0.32 V off, where 0.25 was allowed and predicting no change gives 0.44. That supports a large change's direction, and not its size. The other quantities are unchecked. No measured shift was compared for Ca.", "limits": "There is no silicon channel, gate metal or fixed charge, and the layer was put at the interface by hand. The potentials have no explicit long-range electrostatics. PET-MAD's energies favour large dipoles more than r²SCAN's do, so it probably exaggerates differences between layers. The slab's free faces can set its gap. The melt's height is fixed by an assumed volume for each oxide, which the added thickness mostly repeats.", "note": "This is one small glass. Its step scatters from glass to glass by 0.6 to 1.2 V, depending on the layer, so only the mean of many is a prediction. A state's shares are as the DFT code divides it among the atoms, and another division would give other shares.", "zero_of_the_shifts": "The blank only adds HfO₂ to HfO₂, which should shift nothing, yet its vacuum step lies 0.26 ± 0.05 V from that of the stack with no layer, for an unknown cause. So the zero of these shifts is unsure by about that much, and those from the blank were mostly more negative than the measured ones.", "threshold_shift_of_all_cells_V": {"mean": -0.391, "standard_error": 0.074, "cells": 128, "mean_from_the_stack_with_no_layer": -0.126}, "r2SCAN": {"vacuum_step_hafnia_less_silica_eV": -1.327, "slab_gap_eV": 4.22, "highest_filled_state_shares": {"O": 0.94, "Si": 0.02, "Hf": 0.03, "Mg": 0.01, "Ca": 0.0}, "lowest_empty_state_shares": {"O": 0.42, "Si": 0.01, "Hf": 0.56, "Mg": 0.0, "Ca": 0.0}, "threshold_shift_V": -0.167, "largest_force_left_eV_per_angstrom": 0.102, "dopants": {"Ca": {"effective_coordination_number": 4.26, "oxygen_bond_angstrom": 2.266, "share_of_its_oxygens_on_Si": 0.88, "share_of_its_oxygens_on_Hf": 0.25}, "Mg": {"effective_coordination_number": 4.63, "oxygen_bond_angstrom": 2.076, "share_of_its_oxygens_on_Si": 0.32, "share_of_its_oxygens_on_Hf": 0.77}}, "Si_O_Si_bridges": 42, "oxygens_on_one_Si": 12, "O_O_bonds": 0}, "HSE06_on_that_structure": {"vacuum_step_hafnia_less_silica_eV": -1.451, "slab_gap_eV": 5.278}, "structure_from_the_learned_potentials": {"cell_angstrom": [10.5, 10.5, 28.0], "elements": "O Si Si O O Si Si O O Si O O Si O O O O O Si O O O O O O O O O Si O O Si O O O Si Si O O O Si O O O Si O O Si O O Si Si Si O Si O O O O Si O O Si Si Si O Si Si O O O O Hf Hf O Hf Hf O O O Hf Hf O O O O O O O O O O Hf O O O Hf Hf Hf O O O O O O Hf O Hf O O O O O O O O O Hf Hf Hf O O O Hf O O O Hf O O Hf Hf Hf O O Hf O O Hf O O Hf O Hf Mg O Mg O Ca Mg Mg Mg O Mg Ca O O O O O", "tags": "1000101111101001001100001010101011101111000010000101110001101010001001101211121122121222121222211212211122211212112222212111111212112122221111221111111111111111", "positions_angstrom": [[10.388, 0.203, 9.766], [2.773, 7.508, 6.052], [5.548, 6.995, 6.856], [3.584, 1.217, 7.797], [2.483, 9.007, 11.653], [3.217, 6.475, 8.562], [0.196, 4.178, 10.068], [8.77, 3.275, 14.528], [4.516, 9.981, 9.682], [9.507, 9.685, 13.69], [8.225, 2.537, 9.138], [2.497, 7.604, 7.652], [5.567, 0.677, 13.676], [8.548, 8.969, 5.894], [0.393, 4.509, 6.631], [0.513, 1.691, 11.775], [6.854, 7.806, 7.368], [10.115, 5.268, 8.994], [3.894, 0.879, 9.339], [8.59, 8.837, 14.676], [9.142, 8.653, 8.464], [6.147, 5.694, 6.095], [2.276, 0.732, 5.665], [8.913, 0.657, 7.431], [0.477, 2.754, 9.337], [10.33, 0.14, 5.287], [2.418, 1.061, 10.064], [8.212, 4.478, 7.338], [0.854, 1.43, 10.232], [4.796, 1.503, 5.515], [9.361, 4.022, 11.072], [2.027, 4.667, 6.584], [2.94, 6.89, 10.122], [8.755, 9.975, 12.225], [4.981, 2.059, 9.782], [0.05, 9.358, 8.885], [5.299, 3.618, 9.556], [4.17, 10.45, 13.535], [6.256, 0.224, 12.2], [1.083, 6.87, 12.119], [6.69, 4.342, 6.795], [7.545, 0.778, 5.171], [4.416, 7.71, 5.9], [2.776, 3.269, 6.175], [7.688, 0.4, 11.442], [5.593, 3.934, 7.937], [2.401, 5.958, 5.617], [9.656, 5.201, 7.446], [9.346, 6.672, 6.835], [8.046, 2.002, 11.717], [8.824, 0.057, 5.899], [3.009, 4.102, 11.531], [1.014, 7.312, 13.706], [0.726, 8.225, 9.806], [1.202, 10.078, 5.992], [2.55, 5.073, 8.073], [4.798, 6.534, 8.216], [1.518, 4.473, 10.938], [4.072, 4.399, 10.292], [6.364, 1.635, 5.928], [6.636, 4.013, 10.465], [6.475, 1.238, 7.51], [8.03, 3.22, 10.581], [3.366, 1.736, 6.282], [7.773, 1.135, 8.494], [0.888, 9.844, 7.583], [1.782, 7.77, 10.94], [8.456, 7.984, 7.16], [6.737, 3.186, 5.683], [3.322, 4.852, 12.946], [7.54, 0.192, 9.838], [1.851, 8.677, 5.399], [3.535, 3.129, 14.107], [4.557, 2.269, 22.403], [2.565, 4.723, 19.216], [1.18, 6.25, 18.497], [4.584, 7.964, 18.76], [2.806, 1.12, 22.827], [6.533, 7.319, 18.633], [6.336, 10.294, 19.267], [2.803, 10.186, 21.3], [6.309, 10.185, 21.298], [3.152, 2.589, 12.16], [4.556, 3.522, 20.822], [2.525, 7.742, 18.749], [6.308, 8.812, 22.768], [9.806, 8.811, 22.78], [8.067, 8.774, 20.817], [5.669, 7.108, 15.68], [2.804, 6.373, 22.829], [6.294, 4.657, 19.152], [4.556, 0.797, 21.012], [9.804, 4.931, 21.304], [8.056, 6.05, 21.009], [6.307, 1.12, 22.826], [0.631, 9.756, 16.49], [8.119, 0.474, 18.19], [4.556, 7.519, 22.4], [4.743, 0.577, 18.309], [1.048, 8.773, 20.817], [8.058, 3.524, 20.82], [0.237, 3.368, 16.759], [9.167, 2.216, 18.86], [4.003, 2.403, 17.979], [1.055, 0.8, 21.011], [2.803, 4.932, 21.307], [4.555, 6.047, 21.014], [0.452, 2.942, 18.695], [7.116, 3.973, 16.774], [6.308, 3.561, 22.774], [2.997, 10.248, 19.183], [8.058, 0.8, 21.008], [4.002, 4.466, 15.525], [4.454, 6.058, 17.736], [1.055, 3.522, 20.824], [2.802, 8.812, 22.768], [6.306, 6.372, 22.827], [8.058, 2.267, 22.402], [6.306, 4.933, 21.304], [3.582, 6.34, 15.719], [4.557, 8.772, 20.817], [8.067, 9.195, 17.297], [2.01, 1.978, 14.814], [7.331, 2.318, 15.614], [8.537, 6.306, 16.62], [1.148, 1.206, 17.967], [10.031, 4.861, 19.113], [8.058, 7.519, 22.4], [8.865, 1.278, 16.436], [9.802, 3.559, 22.778], [0.442, 1.327, 16.004], [4.401, 4.151, 18.648], [1.053, 7.52, 22.401], [9.771, 10.077, 19.213], [9.803, 6.368, 22.829], [9.806, 10.181, 21.302], [9.806, 1.116, 22.829], [1.054, 6.048, 21.013], [6.659, 6.008, 17.054], [2.518, 7.348, 14.365], [6.444, 1.392, 17.353], [1.093, 9.558, 18.426], [2.806, 3.562, 22.779], [1.055, 2.266, 22.406], [9.649, 2.324, 13.002], [4.696, 9.308, 17.332], [8.038, 3.811, 18.783], [0.438, 8.892, 13.549], [1.993, 0.312, 12.932], [9.658, 7.979, 16.174], [8.413, 8.053, 18.904], [6.862, 8.995, 15.704], [10.49, 6.51, 14.66], [9.668, 4.88, 15.56], [4.623, 9.042, 11.565], [5.459, 2.302, 14.087], [6.631, 0.294, 14.836], [1.866, 5.992, 16.732], [10.368, 7.736, 18.222], [10.064, 0.675, 14.135]]}, "structure_after_r2SCAN": {"cell_angstrom": [10.5, 10.5, 28.0], "elements": "O Si Si O O Si Si O O Si O O Si O O O O O Si O O O O O O O O O Si O O Si O O O Si Si O O O Si O O O Si O O Si O O Si Si Si O Si O O O O Si O O Si Si Si O Si Si O O O O Hf Hf O Hf Hf O O O Hf Hf O O O O O O O O O O Hf O O O Hf Hf Hf O O O O O O Hf O Hf O O O O O O O O O Hf Hf Hf O O O Hf O O O Hf O O Hf Hf Hf O O Hf O O Hf O O Hf O Hf Mg O Mg O Ca Mg Mg Mg O Mg Ca O O O O O", "tags": "1000101111101001001100001010101011101111000010000101110001101010001001101211121122121222121222211212211122211212112222212111111212112122221111221111111111111111", "positions_angstrom": [[10.425, 0.221, 9.749], [2.773, 7.508, 6.052], [5.548, 6.995, 6.856], [3.584, 1.217, 7.797], [2.478, 8.966, 11.6], [3.217, 6.475, 8.562], [0.248, 4.184, 10.049], [8.702, 3.324, 14.146], [4.572, 10.005, 9.628], [9.336, 9.691, 13.437], [8.26, 2.535, 9.104], [2.497, 7.604, 7.652], [5.503, 0.734, 13.511], [8.548, 8.969, 5.894], [0.393, 4.509, 6.631], [0.599, 1.749, 11.7], [6.854, 7.806, 7.368], [10.115, 5.268, 8.994], [3.934, 0.902, 9.327], [8.363, 8.856, 14.362], [9.142, 8.653, 8.464], [6.147, 5.694, 6.095], [2.276, 0.732, 5.665], [8.913, 0.657, 7.431], [0.571, 2.787, 9.284], [10.33, 0.14, 5.287], [2.472, 1.043, 10.066], [8.212, 4.478, 7.338], [0.92, 1.445, 10.172], [4.796, 1.503, 5.515], [9.408, 3.958, 11.045], [2.027, 4.667, 6.584], [2.939, 6.871, 10.116], [8.647, 9.905, 11.957], [4.954, 2.129, 9.796], [0.05, 9.358, 8.885], [5.302, 3.68, 9.569], [4.059, 10.612, 13.437], [6.151, 0.241, 12.054], [0.982, 6.823, 11.992], [6.69, 4.342, 6.795], [7.545, 0.778, 5.171], [4.416, 7.71, 5.9], [2.776, 3.269, 6.175], [7.584, 0.399, 11.319], [5.593, 3.934, 7.937], [2.401, 5.958, 5.617], [9.656, 5.201, 7.446], [9.346, 6.672, 6.835], [7.984, 1.979, 11.617], [8.824, 0.057, 5.899], [3.036, 4.242, 11.593], [0.816, 7.344, 13.545], [0.729, 8.202, 9.752], [1.202, 10.078, 5.992], [2.55, 5.073, 8.073], [4.798, 6.534, 8.216], [1.554, 4.522, 10.942], [4.148, 4.524, 10.388], [6.364, 1.635, 5.928], [6.678, 4.067, 10.422], [6.475, 1.238, 7.51], [8.04, 3.229, 10.53], [3.366, 1.736, 6.282], [7.773, 1.135, 8.494], [0.888, 9.844, 7.583], [1.758, 7.747, 10.892], [8.456, 7.984, 7.16], [6.737, 3.186, 5.683], [3.278, 4.939, 13.13], [7.46, 0.163, 9.741], [1.851, 8.677, 5.399], [3.509, 3.011, 14.106], [4.41, 2.352, 21.861], [2.414, 4.791, 18.672], [1.042, 6.255, 17.903], [4.351, 8.17, 18.196], [2.659, 1.203, 22.285], [6.259, 7.442, 18.167], [6.15, 10.372, 18.746], [2.656, 10.269, 20.757], [6.162, 10.267, 20.756], [3.206, 2.732, 12.147], [4.409, 3.604, 20.279], [2.313, 7.797, 18.174], [6.162, 8.895, 22.226], [9.66, 8.894, 22.237], [7.92, 8.856, 20.274], [5.502, 7.022, 15.109], [2.657, 6.456, 22.286], [6.045, 4.709, 18.459], [4.41, 0.88, 20.47], [9.657, 5.014, 20.762], [7.909, 6.132, 20.466], [6.16, 1.202, 22.284], [0.473, 9.763, 16.036], [7.983, 0.553, 17.874], [4.409, 7.602, 21.858], [4.626, 0.704, 17.741], [0.901, 8.856, 20.274], [7.912, 3.606, 20.277], [0.113, 3.386, 16.34], [9.098, 2.289, 18.466], [3.622, 2.388, 17.525], [0.908, 0.883, 20.468], [2.656, 5.015, 20.764], [4.408, 6.129, 20.471], [0.379, 2.98, 18.266], [7.401, 4.17, 16.273], [6.161, 3.644, 22.232], [2.973, 10.187, 18.609], [7.911, 0.883, 20.466], [4.149, 4.273, 15.637], [4.223, 6.312, 17.178], [0.908, 3.605, 20.282], [2.655, 8.895, 22.226], [6.159, 6.454, 22.284], [7.911, 2.35, 21.859], [6.159, 5.016, 20.761], [3.501, 6.233, 15.144], [4.41, 8.854, 20.274], [7.923, 9.324, 16.942], [1.945, 1.916, 14.609], [7.295, 2.41, 15.267], [8.257, 6.615, 16.446], [1.015, 1.203, 17.574], [9.9, 4.933, 18.583], [7.911, 7.602, 21.857], [8.727, 1.317, 16.104], [9.655, 3.642, 22.235], [0.271, 1.344, 15.684], [4.138, 4.234, 17.83], [0.906, 7.603, 21.858], [9.664, 10.167, 18.72], [9.656, 6.45, 22.286], [9.659, 10.264, 20.759], [9.659, 1.199, 22.287], [0.907, 6.131, 20.47], [6.426, 6.046, 16.662], [2.323, 7.493, 14.158], [6.34, 1.763, 17.082], [0.963, 9.552, 17.962], [2.659, 3.645, 22.237], [0.908, 2.349, 21.864], [9.659, 2.397, 12.76], [4.69, 9.467, 16.692], [7.902, 3.839, 18.254], [0.253, 8.891, 13.278], [1.871, 0.196, 12.885], [9.453, 8.126, 15.858], [8.198, 7.961, 18.353], [6.62, 9.02, 15.47], [10.263, 6.569, 14.479], [9.327, 4.9, 15.338], [4.605, 9.007, 11.462], [5.47, 2.37, 13.871], [6.551, 0.342, 14.653], [1.812, 5.809, 16.197], [10.239, 7.782, 17.752], [9.903, 0.682, 13.834]]}, "run_times": ["melt and quench of 2 cells with the learned potential PET-MAD, 64 runs (160 atoms): 2,763 to 6,867 s each on 4 vCPUs (AMD EPYC).", "r²SCAN relaxation, 128 runs (160 atoms): 96 to 1,149 s each on 16 vCPUs (AMD EPYC, Intel Xeon).", "HSE06 single point, 4 runs (160 atoms): 396 to 776 s each on 16 vCPUs (AMD EPYC, Intel Xeon)."]}